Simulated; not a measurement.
{"formula": "La10Sn3Te3", "space_group": "P-62m", "property": "electric field gradients and quadrupole couplings", "method": {"name": "r²SCAN", "program": "dft", "known_error": "In our tests on 74 crystals, none a known magnet or with a U, 83 quadrupole couplings lay typically 10% from the measured ones, but small ones can be far off, and in four salts with nearly degenerate d orbitals Fe's Mössbauer splittings were mostly 1.6 to 3 times too large."}, "notes": ["The gradients are for atoms at rest. Vzz is the tensor's principal value of largest size. A coupling is the size of eQVzz/h, for the isotope's tabulated quadrupole moment Q (Stone, IAEA, INDC(NDS)-0833, 2021). A site's number counts its element's sites in the structure's order.", "Spin–orbit coupling is left out, which can move the gradients at and beside Sn and Te. In our tests it moved some heavy elements' by next to nothing, and Bi's in Bi₂Se₃ by over half.", "The gradients are those of the magnetic state, whose order, uneven filling of the orbitals or slight distortion can give a site a gradient or an asymmetry that the structure's symmetry forbids. Where it makes a site's atoms differ, the largest is given. An NQR line leaves out the hyperfine field of that order, which would split it."], "caution": "Some of these results are doubtful; see the notes after them.", "values": {"sites": {"La1": {"Vzz_1e21_V_per_m2": -12.3, "asymmetry": 0.68, "Vzz_axis": "at right angles to c (towards a neighbouring Sn)", "isotope": "139La", "quadrupole_coupling_size_MHz": 61.1, "highest_NQR_line_MHz": 12.4}, "La2": {"Vzz_1e21_V_per_m2": 4.4, "asymmetry": 0.06, "Vzz_axis": "at right angles to c (towards a neighbouring Te)", "isotope": "139La", "quadrupole_coupling_size_MHz": 21.9, "highest_NQR_line_MHz": 4.69}, "La3": {"Vzz_1e21_V_per_m2": 12.4, "asymmetry": 0.0, "Vzz_axis": "along c (towards a neighbouring La)", "isotope": "139La", "quadrupole_coupling_size_MHz": 61.8, "highest_NQR_line_MHz": 13.2}, "Sn": {"Vzz_1e21_V_per_m2": 6.1, "asymmetry": 0.7}, "Te": {"Vzz_1e21_V_per_m2": 2.33, "asymmetry": 0.5}}}, "structure": {"cell": {"a": 9.608, "c": 6.684}, "sites": [["La", "3f", 0.2539, 0, 0], ["La", "3g", 0.7466, 0, 0.5], ["La", "4h", "1/3", "2/3", 0.2502], ["Sn", "3f", 0.6159, 0, 0], ["Te", "3g", 0.3827, 0, 0.5]], "relaxed_in": "r²SCAN", "starting_structure": "a calculated one from the Alexandria database"}, "ground_state": {"method": "r²SCAN", "program": "dft", "energy_above_hull_meV_per_atom": 23, "magnetic_order": "ferromagnetic"}, "notes_on_the_results": {"notes": ["At Sn and Te, a coarser mesh of k-points may change the gradient by up to a quarter, or by 0.04 × 10²¹ V/m² where it is small.", "The remaining notes are on the crystal's structure and ground state.", "DFT often gives a metal weak moments that the real one lacks, so this one's may not be real."]}, "run_times": {"this_property": ["r²SCAN single point with electric field gradients, 2 runs (16 atoms, spin-polarised): 1.8 min (200 k-points) and 3.4 min (490 k-points) on 16 vCPUs (AMD EPYC)."]}}